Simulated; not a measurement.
{"material": "amorphous Sr₀.₈Ta₀.₂O₁.₁₁N₀.₁₂ on Si", "family": "amorphous insulators on silicon, germanium and other cubic channels", "design": {"channel": "Si", "host": "Sr", "guest": "Ta", "share": 0.2, "nitrogen": 0.1}, "what": "one cell of amorphous Sr₀.₈Ta₀.₂O₁.₁₁N₀.₁₂", "formula": "Sr36Ta9N5O51", "method": "Quenched from the melt with the learned potential PET-MAD, which also gave the vibrations, and relaxed with its cell in r²SCAN (our DFT code). The gap with vibrations is from one snapshot, so its difference from the gap at rest is noisy. A gap is at Γ. It passes over one filled level for every 20 anions, and up to as many empty ones that are spread over fewer than ten atoms. Our DFT code is version 0.2.0, and VASP is version 6.6.1, in our patched build r10. PET-MAD gives forces in two ways, as the gradient of its energy and by a quicker direct prediction, which needn't agree with it. This cell was quenched with the gradient, and the glasses in the method's own check against measurements with the direct forces. The optical permittivity is from r²SCAN in VASP.", "check_against_measurements": {"summary": "This method failed its check, against internal photoemission from one group on 12 channels and photoemission from seven groups on silicon. Between channels, a change in the insulator's conduction edge over the channel's valence edge was 0.68 eV off (root mean square), where 0.5 was allowed and predicting no change gives 0.70. A change of insulator was 0.69 eV off for electrons, against 0.64, and 0.87 for holes, against 0.92. Without silica, both were about twice as far off as predicting no change. Against internal photoemission, the conduction edges of insulators other than silica lay 0.5 eV too low on silicon, on average, and 0.5 eV too high on germanium. Barriers for holes were 0.7 eV too high on average, and Al₂O₃'s and HfO₂'s on silicon 0.9 to 2.3 eV too high. Nine of the alloy channels weren't compared, SiGe among them. The channel's gap, which the barrier for electrons subtracts, is unchecked, as are the density, the permittivity and the bonds.", "properties": {}}, "caveats": ["By our own rule, a cell is partly crystallised if its cations' strongest Bragg peak is over half a perfect crystal's. Glassy ones have 0.15 to 0.4 of it, and some lie between.", "The hybrid's gaps of these glasses can miss those of real films by about 2 eV either way. Silica's is 9.9 eV against a measured 8.9 (Afanas'ev and Stesmans, 2000)."], "quench_ps": 13.8, "partly_crystallised": false, "density_g_cm3": 4.909, "optical_permittivity_zz": 3.296, "gap_ev": {"r2scan": 2.742, "hse06": 3.536, "dielectric_dependent_pbe0": 4.692, "dielectric_dependent_pbe0_with_vibrations": 4.838}, "cations": {"Sr": {"anions_around": 5.361, "median_bond_angstrom": 2.529}, "Ta": {"anions_around": 4.889, "median_bond_angstrom": 1.926}}, "largest_force_left_ev_angstrom": 0.084, "structure_from_learned_potential": {"lattice_angstrom": [[12.478, 0.0, 0.0], [0.0, 12.478, 0.0], [0.0, 0.0, 12.478]], "sites_fractional": [["O", 0.7653, 0.5652, 0.7325], ["O", 0.0487, 0.4259, 0.2378], ["Ta", 0.5923, 0.5373, 0.0394], ["O", 0.0133, 0.1621, 0.797], ["Sr", 0.3346, 0.3623, 0.6291], ["Sr", 0.8361, 0.0199, 0.9937], ["N", 0.5044, 0.2919, 0.5923], ["Sr", 0.6618, 0.0963, 0.2318], ["O", 0.2713, 0.5108, 0.5135], ["O", 0.222, 0.6342, 0.7047], ["Sr", 0.0146, 0.7424, 0.3654], ["O", 0.706, 0.432, 0.0594], ["Sr", 0.6939, 0.6499, 0.5615], ["Ta", 0.5093, 0.8266, 0.3263], ["O", 0.2736, 0.257, 0.7936], ["Sr", 0.1603, 0.3802, 0.4016], ["Sr", 0.0996, 0.3053, 0.7056], ["Sr", 0.8305, 0.2296, 0.4147], ["O", 0.4917, 0.5314, 0.1481], ["Sr", 0.8515, 0.7325, 0.774], ["Ta", 0.8721, 0.2282, 0.8354], ["Sr", 0.926, 0.0113, 0.6654], ["Sr", 0.6695, 0.938, 0.7805], ["Sr", 0.6318, 0.1879, 0.7103], ["O", 0.5949, 0.014, 0.6159], ["O", 0.6139, 0.7419, 0.3977], ["O", 0.5147, 0.6593, 0.6417], ["O", 0.7853, 0.8451, 0.6413], ["O", 0.6257, 0.2433, 0.3871], ["N", 0.7938, 0.1005, 0.7978], ["Sr", 0.1165, 0.5668, 0.8727], ["N", 0.5586, 0.9646, 0.3498], ["O", 0.1182, 0.7038, 0.1776], ["Sr", 0.7509, 0.6615, 0.2779], ["N", 0.9773, 0.5538, 0.0274], ["O", 0.5165, 0.4021, 0.9548], ["O", 0.8697, 0.2239, 0.9845], ["O", 0.1112, 0.9436, 0.3247], ["O", 0.94, 0.6013, 0.2565], ["O", 0.4803, 0.7936, 0.1813], ["Sr", 0.1662, 0.8943, 0.1428], ["Sr", 0.9414, 0.7632, 0.0215], ["Sr", 0.1786, 0.1363, 0.9366], ["Sr", 0.5907, 0.4762, 0.7642], ["O", 0.5598, 0.2263, 0.1503], ["O", 0.1209, 0.7352, 0.541], ["O", 0.7393, 0.3225, 0.8209], ["Sr", 0.8306, 0.4822, 0.9068], ["O", 0.0678, 0.4962, 0.655], ["Sr", 0.463, 0.0931, 0.045], ["Sr", 0.6146, 0.8274, 0.029], ["O", 0.3854, 0.4442, 0.7957], ["O", 0.3228, 0.2588, 0.0054], ["O", 0.9718, 0.3602, 0.4484], ["Ta", 0.3962, 0.3159, 0.8902], ["O", 0.0724, 0.5527, 0.4341], ["O", 0.946, 0.3702, 0.7984], ["O", 0.3899, 0.7849, 0.4127], ["Sr", 0.338, 0.6531, 0.1155], ["Sr", 0.896, 0.3246, 0.1477], ["O", 0.8487, 0.1606, 0.2339], ["O", 0.0275, 0.7324, 0.8474], ["O", 0.8935, 0.0598, 0.4791], ["Sr", 0.2588, 0.0865, 0.6697], ["O", 0.1097, 0.9811, 0.603], ["O", 0.3496, 0.9999, 0.5355], ["Ta", 0.337, 0.8998, 0.9007], ["O", 0.8424, 0.8257, 0.3256], ["Sr", 0.228, 0.8808, 0.4618], ["Sr", 0.6011, 0.3826, 0.2457], ["O", 0.2242, 0.9839, 0.8319], ["Ta", 0.07, 0.5559, 0.1435], ["O", 0.9931, 0.9388, 0.0844], ["O", 0.2964, 0.9904, 0.0275], ["Ta", 0.1532, 0.5892, 0.5737], ["Sr", 0.6509, 0.2566, 0.9868], ["O", 0.3523, 0.8389, 0.7554], ["N", 0.5942, 0.4847, 0.4474], ["Sr", 0.876, 0.4465, 0.6283], ["O", 0.7412, 0.3171, 0.5792], ["Sr", 0.4431, 0.6018, 0.4761], ["O", 0.8133, 0.4148, 0.2989], ["O", 0.4957, 0.2056, 0.8631], ["O", 0.1908, 0.244, 0.542], ["O", 0.6803, 0.6489, 0.0947], ["O", 0.4846, 0.9303, 0.9096], ["Sr", 0.15, 0.8235, 0.7259], ["Sr", 0.9289, 0.9859, 0.2633], ["Sr", 0.4902, 0.106, 0.474], ["Sr", 0.4679, 0.8652, 0.6031], ["O", 0.6559, 0.0199, 0.0571], ["Sr", 0.3954, 0.6505, 0.794], ["Ta", 0.93, 0.4869, 0.3648], ["O", 0.7842, 0.8397, 0.9192], ["O", 0.3035, 0.7643, 0.9596], ["O", 0.5541, 0.6154, 0.9151], ["Ta", 0.6132, 0.3448, 0.5016], ["Sr", 0.0834, 0.0945, 0.4568], ["O", 0.1984, 0.5293, 0.0665], ["Sr", 0.739, 0.9233, 0.4709], ["O", 0.8501, 0.5707, 0.4609]]}, "structure_after_r2scan": {"lattice_angstrom": [[12.554, -0.114, 0.291], [-0.114, 12.483, -0.464], [0.291, -0.464, 12.261]], "sites_fractional": [["O", 0.7605, 0.5641, 0.7435], ["O", 0.0458, 0.4306, 0.2219], ["Ta", 0.5736, 0.5295, 0.0384], ["O", 0.9846, 0.1987, 0.6976], ["Sr", 0.3555, 0.3587, 0.6051], ["Sr", 0.84, 0.0405, 0.0064], ["N", 0.5198, 0.2658, 0.6042], ["Sr", 0.6438, 0.0975, 0.2177], ["O", 0.2791, 0.5087, 0.51], ["O", 0.2106, 0.6313, 0.7135], ["Sr", 0.9724, 0.7426, 0.4285], ["O", 0.6963, 0.4351, 0.0781], ["Sr", 0.7025, 0.6347, 0.5368], ["Ta", 0.5183, 0.8099, 0.3236], ["O", 0.2954, 0.2553, 0.7719], ["Sr", 0.1733, 0.3737, 0.3832], ["Sr", 0.1232, 0.3281, 0.7139], ["Sr", 0.8308, 0.2217, 0.3943], ["O", 0.4926, 0.5248, 0.167], ["Sr", 0.829, 0.743, 0.7575], ["Ta", 0.8984, 0.2313, 0.8296], ["Sr", 0.9098, 0.0061, 0.6448], ["Sr", 0.6478, 0.9779, 0.8386], ["Sr", 0.6596, 0.1877, 0.711], ["O", 0.6167, 0.9993, 0.63], ["O", 0.6245, 0.7169, 0.3699], ["O", 0.5175, 0.6658, 0.6551], ["O", 0.8327, 0.8029, 0.574], ["O", 0.6279, 0.2311, 0.381], ["N", 0.8127, 0.1028, 0.815], ["Sr", 0.0831, 0.5673, 0.8707], ["N", 0.5745, 0.9482, 0.3424], ["O", 0.1404, 0.6992, 0.2059], ["Sr", 0.7843, 0.6539, 0.2175], ["N", 0.9531, 0.5976, 0.0567], ["O", 0.5421, 0.4149, 0.9266], ["O", 0.9581, 0.2027, 0.9665], ["O", 0.1253, 0.9761, 0.3324], ["O", 0.946, 0.6008, 0.2887], ["O", 0.4689, 0.7818, 0.1817], ["Sr", 0.1765, 0.8838, 0.1594], ["Sr", 0.9301, 0.7895, 0.009], ["Sr", 0.1275, 0.0987, 0.9951], ["Sr", 0.5803, 0.5019, 0.7413], ["O", 0.5465, 0.2389, 0.1552], ["O", 0.1325, 0.7288, 0.5421], ["O", 0.7733, 0.321, 0.8313], ["Sr", 0.8183, 0.5035, 0.9256], ["O", 0.0636, 0.4937, 0.6513], ["Sr", 0.4436, 0.1208, 0.0382], ["Sr", 0.586, 0.8035, 0.0185], ["O", 0.3913, 0.4477, 0.7872], ["O", 0.3363, 0.2886, 0.9945], ["O", 0.9872, 0.3335, 0.4171], ["Ta", 0.403, 0.3149, 0.8651], ["O", 0.0806, 0.5353, 0.4364], ["O", 0.9738, 0.3914, 0.8388], ["O", 0.4061, 0.7867, 0.4284], ["Sr", 0.3301, 0.6401, 0.1085], ["Sr", 0.9038, 0.3219, 0.1321], ["O", 0.8379, 0.1469, 0.1986], ["O", 0.9967, 0.7332, 0.8334], ["O", 0.8853, 0.0546, 0.4581], ["Sr", 0.2466, 0.0798, 0.6879], ["O", 0.1005, 0.9762, 0.6051], ["O", 0.3558, 0.9913, 0.5598], ["Ta", 0.3167, 0.9045, 0.9148], ["O", 0.8535, 0.8239, 0.2909], ["Sr", 0.2291, 0.8851, 0.4609], ["Sr", 0.6065, 0.3906, 0.2566], ["O", 0.2036, 0.9849, 0.8519], ["Ta", 0.062, 0.573, 0.1521], ["O", 0.0186, 0.9585, 0.0734], ["O", 0.2848, 0.0041, 0.0472], ["Ta", 0.1561, 0.5832, 0.5724], ["Sr", 0.6483, 0.2616, 0.9858], ["O", 0.3316, 0.8349, 0.7675], ["N", 0.578, 0.4688, 0.4824], ["Sr", 0.8792, 0.4314, 0.653], ["O", 0.7492, 0.3079, 0.5749], ["Sr", 0.4445, 0.6065, 0.4809], ["O", 0.8185, 0.4057, 0.3002], ["O", 0.5064, 0.2032, 0.8569], ["O", 0.2043, 0.2582, 0.5326], ["O", 0.6835, 0.6402, 0.044], ["O", 0.4658, 0.9308, 0.9176], ["Sr", 0.1359, 0.8223, 0.7292], ["Sr", 0.9435, 0.9885, 0.2648], ["Sr", 0.5042, 0.0823, 0.492], ["Sr", 0.4689, 0.8623, 0.6297], ["O", 0.6445, 0.0598, 0.0226], ["Sr", 0.3721, 0.6502, 0.8061], ["Ta", 0.9393, 0.472, 0.3706], ["O", 0.7658, 0.8542, 0.921], ["O", 0.2776, 0.7784, 0.9807], ["O", 0.4868, 0.6283, 0.9654], ["Ta", 0.6181, 0.3278, 0.5082], ["Sr", 0.0779, 0.1166, 0.4782], ["O", 0.1727, 0.5361, 0.0457], ["Sr", 0.7419, 0.9093, 0.45], ["O", 0.8656, 0.5414, 0.4918]]}, "run_times": ["r²SCAN and HSE06 on the channel's crystal in our DFT code (8 atoms): 26 s on 16 vCPUs (Intel Xeon).", "melt and quench of the insulator on the channel with PET-MAD, 10 runs (215 atoms): 377 to 1,113 s each on 16 vCPUs (AMD EPYC, Intel Xeon).", "r²SCAN relaxation of the stack in our DFT code, 10 runs (215 atoms): 126 to 241 s each on 16 vCPUs (AMD EPYC, Intel Xeon).", "melt, quench and vibrations of the glass with PET-MAD, on its energy's gradient, 6 runs (101 atoms): 3,227 to 3,886 s each on 4 vCPUs (AMD EPYC).", "r²SCAN relaxation of the glass in our DFT code, 6 runs (101 atoms): 283 to 1,439 s each on 16 vCPUs (AMD EPYC, Intel Xeon).", "levels of the glass in our DFT code, once with HSE06 and twice with dielectric-dependent PBE0, 6 runs (101 atoms): 286 to 399 s each on 16 vCPUs (AMD EPYC)."]}